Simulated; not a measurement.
{"formula": "BaHf2F10", "space_group": "C2/c", "property": "band gap", "method": {"name": "HSE06, without phonons or spin–orbit coupling, but for the values that name the coupling", "program": "dft"}, "notes": ["The change that spin–orbit coupling makes to the gap is from HSE06 made self-consistent with it.", "Coordinates of k are in the reciprocal axes of the conventional cell."], "structure": {"cell": {"a": 6.039, "b": 15.633, "c": 8.733, "beta": 106.63}, "sites": [["Ba", "4e", 0, 0.0688, 0.25], ["Hf", "8f", 0.1879, 0.3439, 0.0978], ["F", "4e", 0, 0.2984, 0.25], ["F", "4e", 0, 0.7983, 0.25], ["F", "8f", 0.1117, 0.3597, 0.5625], ["F", "8f", 0.1492, 0.2071, 0.0698], ["F", "8f", 0.1943, 0.0563, -0.0003], ["F", "8f", 0.2401, 0.4319, 0.2667]], "relaxed_in": "r²SCAN", "starting_structure": "a guess, made by putting other elements into another crystal's structure, and relaxing or resizing it with learned potentials"}, "values": {"band_gap_eV": 9.09, "gap_type": "direct", "valence_top_at": "Γ", "conduction_bottom_at": "Γ", "least_direct_gap_eV": 9.09, "band_gap_with_spin_orbit_eV": 9.07, "least_direct_gap_with_spin_orbit_eV": 9.07}, "ground_state": {"method": "r²SCAN", "program": "dft", "energy_above_hull_meV_per_atom": 12, "band_gap_eV": 7.53, "band_gap_with_spin_orbit_eV": 7.5, "magnetic_order": "none"}, "notes_on_the_results": {"notes": ["The valence bands are as high at a point near k = (0.39, 0.07, 0.02), to within 0.01 eV."], "on_the_method": {"known_error": "In our tests on 19 halides to which it gave over 6 eV, HSE06 was 2 eV narrower than the measured gap on average."}}, "run_times": {"this_property": ["HSE06 single point with band energies, 2 runs (26 atoms, 12 k-points): 26 s (bands at 1 k-point) and 47 s (bands at 5 k-points) on 16 vCPUs (AMD EPYC).", "HSE06+SOC single point with band energies (26 atoms, 12 k-points, bands at 1 k-point): 2.3 min on 32 vCPUs (AMD EPYC).", "Together these used 94 vCPU-minutes."]}}